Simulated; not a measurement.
{"formula": "Mn4AuGaN2", "space_group": "P-6m2", "property": "relaxed structure and formation energy", "method": {"name": "r²SCAN", "program": "dft", "known_error": "On magnetic metals in our tests, it missed measured formation enthalpies by 0.08 eV per atom and volumes by 2% on average. Its competing phases and elements may have used any of our builds. Put on one zero, their energies agreed within 0.13 meV per atom in nine of ten, but about one magnetic run in fifty ended in another state."}, "notes": ["A learned potential took the relaxation's first steps, and DFT finished it. No distortion of lower symmetry was looked for, except any that an order of spins or orbitals brings, so the crystal may be unstable against one.", "The values with spin–orbit coupling rest on a further run, with no atom moved and the spins started along c. All the others leave it out.", "The hull is built from a list of measured and predicted phases of these elements, in the same method. Most of those were relaxed by a learned potential and then loosely by DFT, which in a few left the potential's cell as it was.", "In our tests the cohesive energies of 22 transition metals missed by 0.4 eV per atom on average, and a compound carries its elements' errors in proportion.", "The states at the Fermi level are averaged over about 0.1 eV.", "A label such as Mn1 counts that element's sites, in the structure's order.", "Our list of phases has no other structure of this formula, so none was compared.", "r²SCAN can give a metal moments that are too large, or that the real one lacks, and can choose the wrong order.", "r²SCAN's large moments on Mn made several metals' volumes over 5% too large in our tests."], "structure": {"cell": {"a": 2.975, "c": 13.221}, "sites": [["Mn", "2g", 0, 0, 0.3406], ["Mn", "2h", "1/3", "2/3", 0.1669], ["Au", "1a", 0, 0, 0], ["Ga", "1d", "1/3", "2/3", 0.5], ["N", "2i", "2/3", "1/3", 0.2532]], "relaxed_in": "r²SCAN", "before_relaxation": {"source": "a calculated one from the Open Quantum Materials Database", "space_group": "P-6m2", "cell": {"a": 2.87, "c": 12.76}, "sites": [["Mn", "2g", 0, 0, 0.341], ["Mn", "2h", "1/3", "2/3", 0.1754], ["Au", "1a", 0, 0, 0], ["Ga", "1d", "1/3", "2/3", 0.5], ["N", "2i", "2/3", "1/3", 0.2578]]}}, "values": {"formation_energy_eV_per_atom": -0.437, "energy_above_hull_meV_per_atom": 73, "cohesive_energy_eV_per_atom": 4.03, "band_gap_eV": 0.0, "states_at_fermi_level_per_eV_per_atom": 0.43, "unenhanced_sommerfeld_coefficient_mJ_per_K2_per_mol_of_atoms": 1.02, "density_g_per_cm3": 8.43, "volume_Å3_per_atom": 12.66, "magnetic_order": "antiferromagnetic", "kind_of_order_is_decided_in_this_method": true, "net_moment_μB_per_formula_unit": 0.0, "formation_energy_with_spin_orbit_eV_per_atom": -0.44, "band_gap_with_spin_orbit_eV": 0.0, "states_at_fermi_level_with_spin_orbit_per_eV_per_atom": 0.44, "dimensions_of_bonding": 3, "is_polar": false, "nearest_neighbours_Å": {"Mn–N": 2.06, "Mn–Ga": 2.72, "Mn–Au": 2.8}, "neighbours": {"Mn1": "3 N at 2.07 Å, 3 Ga at 2.72 Å and 9 Mn (3 at 2.87 and 6 at 2.97 Å)", "Mn2": "3 N at 2.06 Å, 3 Au at 2.80 Å and 9 Mn (3 at 2.87 and 6 at 2.97 Å)", "Au": "6 Mn at 2.80 Å and 6 Au at 2.97 Å [anticuboctahedron]", "Ga": "6 Mn at 2.72 Å and 6 Ga at 2.97 Å [anticuboctahedron]", "N": "6 Mn (3 at 2.06 and 3 at 2.07 Å) [NMn₆ octahedron]"}, "lowest_mixture_of_other_formulas": [{"formula": "Mn3AuN", "space_group": "Pm-3m", "share_of_atoms": 0.625, "formation_energy_eV_per_atom": -0.504, "structure_is_from": "the Materials Project"}, {"formula": "GaN", "space_group": "P6_3mc", "share_of_atoms": 0.15, "formation_energy_eV_per_atom": -0.653, "structure_is_from": "the Materials Project"}, {"formula": "Mn3N2", "space_group": "I4/mmm", "share_of_atoms": 0.125, "formation_energy_eV_per_atom": -0.585, "structure_is_from": "the Materials Project"}, {"formula": "MnGa", "space_group": "P4/mmm", "share_of_atoms": 0.1, "formation_energy_eV_per_atom": -0.236, "structure_is_from": "the Materials Project"}], "energy_above_that_mixture_meV_per_atom": 73}, "notes_on_the_results": {"notes": ["Through its 3 N, each Mn shares edges with 3 Mn, and corners with 9 Mn (Mn–N–Mn 92 to 180°). That count leaves out Au and Ga.", "The formation energy is relative to antiferromagnetic δ-Mn (lower in r²SCAN than its usual form), fcc Au, α-Ga and N₂ molecules.", "In its magnetic order, a distortion strains the crystal by up to 1.4% and shifts atoms by up to 0.08 Å, which is averaged out in the structure that is given. Before that averaging, Mn1 has 3 N (1 at 1.98 and 2 at 2.11 Å); Mn2 has 3 N (1 at 1.99 and 2 at 2.10 Å)."]}, "run_times": {"relaxation_and_ground_state": ["The learned potential PET-OMat, first guess at the structure, which DFT may not use (8 atoms): 10 s on 4 vCPUs (AMD EPYC).", "r²SCAN single point, 22 runs (8 atoms, spin-polarised): from 10 s (128 k-points) to 31 s (1,156 k-points) on 4 vCPUs (AMD EPYC), summing to 6.7 min.", "r²SCAN single point, 22 runs (16 atoms, spin-polarised): from 10 s (392 k-points, light settings) to 46 s (648 k-points) on 16 vCPUs (AMD EPYC), summing to 7.9 min.", "r²SCAN relaxation, 9 runs (spin-polarised): from 10 s (8 atoms, 441 k-points, 9 steps) to 87 s (16 atoms, 648 k-points, 6 steps) on 16 vCPUs (AMD EPYC), summing to 5.3 min.", "r²SCAN single point with band energies (16 atoms, 648 k-points, bands at 214 k-points, spin-polarised): 48 s on 16 vCPUs (AMD EPYC).", "r²SCAN single point with density of states (16 atoms, 120 k-points, 960-point k-mesh for the density of states, spin-polarised): 34 s on 16 vCPUs (AMD EPYC).", "r²SCAN+SOC single point with density of states (16 atoms, 120 k-points, 960-point k-mesh for the density of states): 75 s on 16 vCPUs (AMD EPYC).", "Together these used 4.7 vCPU-hours."]}}